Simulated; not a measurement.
{"formula": "MgFe4Sn6", "space_group": "I-42m", "property": "orbital make-up of the electronic states", "method": {"name": "r²SCAN, with Löwdin's projections of the states", "program": "our DFT code", "known_error": "In our tests on 61 crystals, our DFT code and VASP agreed within 0.05 eV on a centre and 1 point on a share nine times in ten, but another choice of orbitals often changes a share by 10 to 60% of itself, and typically moves a centre by 0.1 eV, or by 0.3 for an early metal's d and 0.7 for a metal's p."}, "notes": ["Our DFT code projects the states on free atoms' orbitals, made orthogonal by Löwdin's method, and our own script averages over energy, so counts and shares are approximate.", "A shell's centre is the mean energy of the middle 80% of its filled states, over all its element's atoms, and its marks are the means around their 10% and 90% points. Its count includes its share of the bonds, so a formally empty shell has one too.", "Energies are from the Fermi level, and states are counted down to −12 eV, or −17 for Sn 5s and Sn 5p. A shell may have gaps between its marks, so its centre is a mean and needn't be a level. Weight in a distant band can pull a mark far out, and the centre too.", "Densities of states are of both spins, and are converged to about 5%, except beside narrow peaks and in dips. Those at the Fermi level are averaged over about 0.1 eV, so beside a steep edge they take in its tail.", "The rest of the states lies in shells that aren't named, such as most elements' outer s, or in no orbital, as between the atoms. Most metals' empty p shells aren't projected on, so their neighbours' counts and shares take in part of that weight.", "These states are calculated without spin–orbit coupling, which would split Sn 5p.", "The remaining notes are on the crystal's structure and ground state.", "r²SCAN puts the magnetic metals Cr, Fe and Co too low in energy beside many of their compounds, so one that has been made can seem unstable, most of all where that element is among its competing phases. r²SCAN puts grey tin, the reference for Sn, about 0.1 eV per atom too far below white tin, the metal (against the real difference in Mehl et al., arXiv:2010.07168). So a metal's formation energy can be about 0.1 eV too high for each Sn atom, as our fit to measured intermetallics also finds, with a wide scatter. That changes its energy above the hull only where elemental Sn is a competing phase.", "r²SCAN can give a metal moments that are too large, or that the real one lacks, and can choose the wrong order."], "caution": "The crystal's structure or ground state is in some doubt; see the notes after the results.", "values": {"filled_shells": {"Fe 3d": {"electrons_per_atom": 6.9, "centre_eV": -2.6, "lower_mark_eV": -4.4, "upper_mark_eV": -0.9}, "Sn 5s": {"electrons_per_atom": 1.6, "centre_eV": -7.66, "lower_mark_eV": -10.3, "upper_mark_eV": -3.0}, "Sn 5p": {"electrons_per_atom": 2.8, "centre_eV": -3.59, "lower_mark_eV": -7.8, "upper_mark_eV": -1.0}}, "states_at_the_fermi_level_per_eV_per_atom": 0.42, "mean_states_per_eV_per_atom_in_ranges_from_the_fermi_level": {"−1.5 to 0 eV": 0.55, "−0.3 to 0 eV": 0.43, "0 to 0.3 eV": 0.52, "0 to 1.5 eV": 0.67}, "shares_at_the_fermi_level_percent": {"Fe 3d": 56, "Sn 5p": 32, "Sn 5s": 6, "the rest": 7}, "states_at_the_fermi_level_per_eV_per_atom_of_its_element": {"Fe 3d": 0.64, "Sn 5s": 0.047, "Sn 5p": 0.25}}, "structure": {"cell": {"a": 6.72, "c": 9.66}, "sites": [["Mg", "2a", 0, 0, 0], ["Fe", "8i", 0.1601, 0.1601, 0.4343], ["Sn", "4c", 0, 0.5, 0], ["Sn", "8i", 0.1689, 0.1689, 0.7244]], "relaxed_in": "r²SCAN", "starting_structure": "a calculated one from the Open Quantum Materials Database"}, "ground_state": {"method": "r²SCAN", "program": "our DFT code", "energy_above_hull_meV_per_atom": 172, "magnetic_order": "antiferromagnetic"}, "notes_on_the_results": {"notes": ["Within 1.5 eV of the Fermi level the density of states, per eV and atom and averaged over about 0.1 eV, is highest (0.87) at the lower end of that range. Within 1.5 eV of the Fermi level it is lowest (0.39) at −0.25 eV.", "The remaining notes are on the crystal's structure and ground state.", "In its magnetic order, a distortion strains the crystal by up to 0.3% and shifts atoms by up to 0.02 Å, which is averaged out in the structure that is given."]}, "run_times": {"this_property": ["Our DFT code, r²SCAN single point with density of states (22 atoms, 144 k-points, 700-point k-mesh for the density of states, spin-polarised): 3.7 min on 16 vCPUs (AMD EPYC)."]}}